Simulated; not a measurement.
{"formula": "BaMnF4", "space_group": "I4/mcm", "property": "magnetocrystalline anisotropy and orbital moments", "method": {"name": "r²SCAN with spin–orbit coupling, in the projected form, by second variation, without the spins' canting", "program": "dft", "known_error": "On insulators with first-row d³ or high-spin d⁵ ions in our tests, it missed the measured anisotropy by up to 0.35 meV per magnetic atom. On eight of those in the DFT code, second variation missed by up to 0.13 meV, which was half of that crystal's measured value, and gave the wrong sign for one with a tiny anisotropy. r²SCAN has no unique form for spins that can tilt. On 60 random magnets with small cells, in the DFT code but with older PAW data and coarser k-meshes, the spin–orbit part in its multicollinear form, which we trust less, differed from the projected form's by a median of 21%, and had the other sign for 6."}, "notes": ["These values belong to the calculated collinear order, which may well not be the real one, and another order would have others.", "The anisotropy is for 0 K, and includes the dipolar energy.", "The remaining notes are on the crystal's structure and ground state.", "In our tests on five chlorides and bromides, the gap in r²SCAN with a U was up to 1.5 eV too narrow. We have tested no fluoride, whose gap may be several eV too narrow.", "r²SCAN+U can choose the wrong magnetic order, or give one to a crystal that really has none."], "caution": "Some of these results are doubtful; see the notes after them.", "structure": {"cell": {"a": 5.91, "c": 11.589}, "sites": [["Ba", "4a", 0, 0, 0.25], ["Mn", "4d", 0, 0.5, 0], ["F", "16l", 0.182, 0.682, 0.1184]], "relaxed_in": "r²SCAN+U (U = 1.7 eV on Mn)", "starting_structure": "a calculated one from the Open Quantum Materials Database"}, "values": {"anisotropy_constant_MJ_per_m3": 0.11, "anisotropy_energy_meV_per_magnetic_atom": 0.067, "easy_axis": "c", "direction_is_clear_of_the_known_error": false}, "ground_state": {"method": "r²SCAN+U", "program": "dft", "energy_above_hull_meV_per_atom": 81, "magnetic_order": "antiferromagnetic"}, "notes_on_the_results": {"notes": ["In the calculated order, spins are opposed in all of the Mn–Mn pairs at 4.18 Å and in all at 5.79 Å. The real crystal's pattern can be another.", "Spin–orbit coupling is added to the collinear state by second variation. In r²SCAN the spin moments within atomic spheres are Mn ±4.15, F ±0.03 μB. This calculation leaves out the U, so its moments and gap differ from the ground state's. Without spin–orbit coupling, and on a rough k-mesh, the gap is about 2.9 eV.", "The easy axis comes out as c. Spins at right angles to it, along a, cost 0.067 meV per magnetic atom more, so K = 0.106 MJ/m³. In our tests on insulators semilocal functionals have missed by as much as this K, so which direction is easiest is in some doubt.", "In meV per magnetic atom, the energy along a less that along c is made of +0.0314 from spin–orbit coupling in second variation and +0.0353 from the dipolar fields between the atoms (without a sample's shape). Half the change in each element's spin–orbit energy is Ba +0.0006, Mn +0.0422, F −0.0102. That splits what two elements cause together equally between them, and would add up to the first part if second order were exact.", "Orbital moments projected on orthogonalised (Löwdin) atomic orbitals are all under 0.002 μB.", "The dipolar part is summed over the spin density of the run without spin–orbit coupling. It leaves out each atom's field on itself, taking an atom to be all the points that lie nearest to it. With touching spheres as the atoms, it would be +0.0202 meV per magnetic atom, in place of +0.0353.", "In its projected form, r²SCAN sees the spin density only along the direction that is being tested, so a tilt of the spins away from that direction has no exchange field. Symmetry lets the spins cant when they lie along some of these directions. The projected form leaves out the energy of that canting, which can exceed the whole anisotropy, and reverse its sign. Second variation in the multicollinear form, which includes canting but can also give an ion a false anisotropy, above all one of spin ½, would make the whole energy along a less that along c +0.091 meV per magnetic atom, in place of +0.067.", "The finest k-mesh has 600 points, with a smearing of 0.05 eV. The directions are compared by their free energies at that smearing. The PAW data and the cutoff, of 627 eV, are the defaults of the DFT code.", "The remaining notes are on the crystal's structure and ground state.", "The crystal lies 81 meV per atom above another structure of this formula, a measured one (COD 2104461) in space group Cmc2_1."]}, "run_times": {"this_property": ["r²SCAN single point (12 atoms, 75 k-points, spin-polarised): 18 s on 4 vCPUs (Intel Xeon).", "NumPy and SciPy, dipolar sum over the spin density: 10 s on 4 vCPUs (Intel Xeon).", "r²SCAN single point with force-theorem magnetic anisotropy, continued from the converged state, 2 runs (12 atoms, 75 k-points, 600-point k-mesh for the non-self-consistent bands, spin-polarised): 2.0 to 2.3 min each on 4 vCPUs (Intel Xeon).", "Together these used 19 vCPU-minutes."]}}